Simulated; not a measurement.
{"formula": "CaZn2", "space_group": "P6/mmm", "property": "the elastic constants, and the bulk, shear and Young's moduli", "method": {"name": "small strains, starting from the crystal as relaxed in BLYP", "program": "our DFT code", "run_in": "BLYP", "as_run": ["Our DFT code strained the relaxed crystal, in BLYP."], "by_quantity": ["bulk modulus: BLYP, Hill's mean"], "in_general": "The cell is strained slightly along each independent direction, its atoms are relaxed, and the elastic constants are read from the stresses, in the ground state's own method and magnetic order. The moduli are Hill's means for a dense polycrystal at 0 K. They say how a perfect crystal gives at first, and nothing of when it yields or breaks. Our DFT code, VASP or ABINIT gives the forces and stresses, and our own scripts fit the constants to them. Outside our DFT code they also relax the atoms, and they correct VASP's stress for its cutoff."}, "notes": ["Our DFT code strained the relaxed crystal, in BLYP."], "values": {"bulk_modulus_in_GPa": 36, "shear_modulus_in_GPa": 16, "Young's_modulus_in_GPa": 41}, "structure": {"cell": {"a": 4.542, "c": 3.897}, "sites": [["Ca", "1a", 0, 0, 0], ["Zn", "2d", "1/3", "2/3", 0.5]], "relaxed_in": "BLYP", "starting_structure": "a calculated one from the Materials Project"}, "notes_on_the_results": {"notes": ["Elastic constants in GPa (atoms relaxed under strains of about 2%, x along a and y in the plane of a and b): C₁₁ = 66.6, C₁₂ = 36.8, C₁₃ = 25.2, C₃₃ = 37.1, C₄₄ = 18.9.", "A polycrystal, by Hill's mean: bulk modulus 35.8 GPa, shear modulus 15.6 GPa, Young's modulus 40.9 GPa, Poisson's ratio 0.31."]}, "run_times": {"this_calculation": ["Our DFT code, BLYP relaxation in a fixed cell for the elastic constants, 2 runs (3 atoms, 4,864 k-points, 1 step): 5 s each on 4 vCPUs (AMD EPYC).", "Our DFT code, BLYP relaxation in a fixed cell for the elastic constants, 2 runs (3 atoms, 4,864 k-points, 3 steps): 31 to 32 s each on 16 vCPUs.", "Together these used 17 vCPU-minutes."]}}